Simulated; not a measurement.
{"formula": "NiRhAs6", "space_group": "C2/m", "property": "Bader charges", "method": {"name": "r²SCAN, with Bader's analysis of the density", "program": "our DFT code", "known_error": "In our tests on over 100 crystals, our DFT code's and VASP's mean charges of an element differed by 0.01 e in the median, and by about 0.3 e at most, in perchlorates, where our DFT code's match a calculation with all the electrons."}, "notes": ["Sites are numbered by element in the order of the structure's list, and are given only where an element's atoms differ by 0.05 e or more.", "A Bader charge is not an oxidation state: in a salt it's usually smaller, and in an alloy it also counts how the atoms share the space.", "Our own script averages the atoms' charges, and gives any maximum of the density on a bond between two like atoms of a non-metal or metalloid to those atoms.", "Electrons between the atoms, as in an electride, count as an atom's unless the density has a maximum there."], "values": {"mean_charges_e": {"Ni": 0.13, "Rh": -0.13, "As": 0.0}, "charges_of_unlike_sites_e": {"As1": 0.03, "As2": -0.03, "As3": 0.0, "As4": 0.01}, "mean_basin_volumes_Å3": {"Ni": 12.1, "Rh": 17.1, "As": 19.9}}, "structure": {"cell": {"a": 11.905, "b": 8.427, "c": 8.422, "beta": 134.94}, "sites": [["Ni", "4e", 0.25, 0.25, 0], ["Rh", "4f", 0.25, 0.25, 0.5], ["As", "4i", 0.149, 0, 0.2931], ["As", "4i", 0.1546, 0, 0.0039], ["As", "8j", 0.0041, 0.3526, 0.8519], ["As", "8j", 0.1478, 0.1524, 0.6522]], "relaxed_in": "r²SCAN", "starting_structure": "a calculated one from the Alexandria database"}, "ground_state": {"method": "r²SCAN", "program": "our DFT code", "energy_above_hull_meV_per_atom": 31, "magnetic_order": "none"}, "run_times": {"this_property": ["Our DFT code, r²SCAN single point with Bader charges (16 atoms, 288 k-points): 23 s on 16 vCPUs (AMD EPYC)."]}}